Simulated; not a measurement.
{"formula": "Lu2WO6", "space_group": "P2_12_12_1", "property": "point defect", "of": {"defect": "interstitial Lu"}, "method": {"name": "r²SCAN supercell at one k-point, searched from several starting structures in PBEsol, relaxed in VASP, given its energies by single points in our DFT code, corrected for its size, and set against HSE06's band edges", "program": "VASP 6.6.1 for the supercells' structures, with our DFT code for their energies, our DFT code for the band edges and the permittivity, and pydefect 0.10.1 for the correction", "known_error": "This sort of defect wasn't checked systematically, but donors' levels deeper than 0.1 eV were 0.4 eV from measured ones on average, and anion vacancies' 0.6 eV; formation energies were 0.5 eV off for Schottky and Frenkel pairs, nearly all in halides, and a like calculation of neutral oxygen vacancies was 0.8 eV off. All those tests but the oxygen vacancies' had VASP's energies for the supercells, and not our DFT code's. The cells weren't relaxed again in our DFT code, which would usually change the energies only slightly. A capture's relaxation and emission peak are more sensitive to that."}, "notes": ["Charges from +3 to +1 were calculated, in a supercell of 72 atoms whose images lie 10.3 Å apart. There, at one mean-value k-point, away from Γ, VASP relaxed nine defect structures with PBEsol, and then, with r²SCAN, the best at each charge that the defect held. A relaxation stops, often at its first step in the second functional, once it is predicted to gain under 4 meV more in the first or 8 meV in the second, and that gain is counted. One that runs out of steps may have up to 50 meV left. The size correction (after Kumagai and Oba) uses a static permittivity of 17.1 to 19.3 by axis.", "Each charge's spin was chosen at a k-point that splits degenerate levels, and in PBEsol unless another came close there, so a higher one may be the true one. Only its likeliest places were calculated, so a lower one may have been missed. Only the nearest neighbours are listed, so longer bonds may be left out. In such a compound of W, HSE06's gap may be too wide as well as too narrow, and the levels' depths err with it. The edges' error also passes into the formation energies of charged states, and of those with a shallow or localised carrier.", "The remaining notes are on the crystal's structure and ground state.", "In a wide-gap oxide of Ti, V, Nb, Ta, Mo or W, the gap in r²SCAN is typically 0 to 15% below the measured edge of absorption, by our tests.", "With spin–orbit coupling a gap in r²SCAN is usually too narrow, so it needn't be nearer the real one than the gap without."], "caution": "Some of these results are doubtful; see the notes after them.", "structure": {"cell": {"a": 5.135, "b": 8.94, "c": 9.753}, "sites": [["Lu", "4a", 0.0147, 0.1038, 0.4674], ["Lu", "4a", 0.04, 0.2194, 0.8736], ["W", "4a", 0.0376, 0.4948, 0.3448], ["O", "4a", 0.09, 0.8421, 0.032], ["O", "4a", 0.1778, 0.6381, 0.8182], ["O", "4a", 0.1776, 0.9543, 0.302], ["O", "4a", 0.1975, 0.6412, 0.2345], ["O", "4a", 0.2345, 0.1155, 0.0699], ["O", "4a", 0.2468, 0.5896, 0.4955]], "relaxed_in": "r²SCAN", "starting_structure": "a calculated one from the Alexandria database"}, "values": {"host_band_gap_eV": 4.97, "stable_charges": [3, 2, 1, 0], "further_charges_may_be_stable": true, "transition_levels": [{"charges": "+3/+2", "above_valence_band_eV": 3.8, "below_conduction_band_eV": 1.16}, {"charges": "+2/+1", "above_valence_band_eV": 4.14, "below_conduction_band_eV": 0.82}, {"charges": "+1/0", "above_valence_band_eV": null, "below_conduction_band_eV": null}], "formation_energy_with_fermi_level_at_valence_band_top_eV": {"+3": -7.37, "+2": -3.57, "+1": 0.57, "0": null}, "formation_energy_with_fermi_level_in_mid_gap_eV": 0.08, "growth_for_these_energies": {"favours_the_defect": "most", "chemical_potentials_from_elements_at_0_K_eV": {"Lu": -4.84}, "in_equilibrium_with": ["elemental W", "solid Lu₆WO₁₂ from the Materials Project"]}, "opposite_growth": {"chemical_potentials_from_elements_at_0_K_eV": {"Lu": -8.31}, "in_equilibrium_with": ["O₂ gas at 1000 K and 1 bar", "solid Lu₂W₃O₁₂ from the Materials Project"], "adds_to_formation_energy_eV": 3.47}, "unpaired_electrons": {"+3": 0, "+2": 1, "+1": 2}, "capture_of_a_carrier": {"charge_before": 2, "captures": "hole", "zero_phonon_line_eV": 3.8, "relaxation_energy_eV": null, "mean_phonon_energy_meV": null, "huang_rhys_factor": null, "classical_barrier_to_nonradiative_capture_eV": null, "emission_peak_if_radiative_eV": null, "emission_width_at_300_K_eV": null}}, "ground_state": {"method": "r²SCAN", "program": "our DFT code", "energy_above_hull_meV_per_atom": 25, "magnetic_order": "none"}, "notes_on_the_results": {"notes": ["Aligned by the mean electrostatic potential, HSE06's valence-band top lies 0.78 eV below r²SCAN's, and its conduction-band bottom 0.45 eV above r²SCAN's, whose gap is 3.73 eV with the supercell's settings. These values leave out spin–orbit coupling, which narrows the ground state's gap by 0.15 eV. Unless it is said below, a deep level stays put while those edges move, so its depth changes by that edge's shift.", "The formation energies and levels are from single points in our DFT code with r²SCAN, at the same k-point, on the structures that VASP relaxed: the perfect cell's and the defect's at charges of +3, +2 and +1. The elements' energies are our DFT code's too, as the chemical potentials are. The structures, the spins, the orbitals that decide which states count, the band masses and the relaxation that follows a capture are VASP's. So are r²SCAN's own gap and band edges above, and the energy by which the perfect crystal traps a carrier, which therefore compares only roughly with the energies here.", "The level (+1/0) isn't given: a further electron may well be held like the one before it, but this method can't show how deeply. It isn't known whether the defect can turn negative.", "At a charge of +3, it has 7 O at 2.12 to 2.49 Å. At a charge of +2, with one unpaired electron and 74% of the atoms' spin on one W, it has 7 O at 2.12 to 2.45 Å. At a charge of +1, with two unpaired electrons and 73% of the atoms' spin on two W, it has 7 O at 2.11 to 2.41 Å.", "From its element at 0 K, whatever else that would form, it costs 4.84 eV less.", "At a charge of +2 the defect can capture a hole from the valence-band top, which frees 3.80 eV. The energy that the atoms then give to phonons is too sensitive to the small forces that were left on the initial structure, so it isn't given, and nor is what follows from it. Any error in HSE06's gap passes into these energies. The hole is taken from its band's edge, though by this method it first traps itself in this crystal, by 0.93 eV, which would lower the zero-phonon line by as much.", "These numbers aren't settled, and are only for information. With the Fermi level at the valence-band top, the formation energy came out at 5.41 eV or less at a charge of 0. A bound isn't a run's energy, but that of the next charge with a weakly bound carrier added.", "O₂ is taken as no richer than at 1000 K and 1 bar, and all else is at 0 K. With the Fermi level less than 2.46 eV above the valence-band top its energy is below zero, so it would form until it had pushed the Fermi level back.", "The remaining notes are on the crystal's structure and ground state.", "The crystal lies 25 meV per atom above another structure of this formula, a measured one (COD 7712111) in space group P2/c.", "The ground state's band edges weren't searched for again with spin–orbit coupling, so its gap with that may be too wide."]}, "run_times": {"this_property": ["Our DFT code, r²SCAN single point (36 atoms, 24 k-points): 34 s on 4 vCPUs (AMD EPYC).", "Our DFT code, HSE06 single point with band energies (36 atoms, 18 k-points, bands at 3 k-points): 5.7 min on 16 vCPUs (AMD EPYC).", "Our DFT code, r²SCAN single point with band energies (36 atoms, 54 k-points, bands at 4 k-points): 16 s on 16 vCPUs (AMD EPYC).", "Our DFT code, r²SCAN DFPT Γ-point phonons, permittivity and Born charges with their ground state (36 atoms, 24 k-points, further k-points of its own for the field's response): 3.0 min on 16 vCPUs (AMD EPYC).", "pydefect, finite-size charge corrections, 14 runs: 2 to 3 s each on 4 vCPUs (AMD EPYC), summing to 31 s.", "Our DFT code, r²SCAN single point, 4 runs (1 k-point): from 16 s (72 atoms) to 2.8 min (73 atoms, spin-polarised, charged cell) on 4 vCPUs (Intel Xeon), summing to 6.1 min.", "Its runs, timed or not, include those on the perfect crystal, and any on an element, but not those behind its hull of competing phases."]}}